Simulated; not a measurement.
{"series": "Wet etching of Si(C₆H₅)(OH)₂–OSiH₃, with 3 further water molecules", "what_changes": "the etchant", "about": "These values are gathered from the members' own records, and the series may have further members that aren't given here. A pair of members is compared in the methods that have both. The methods disagree on it if two put it in opposite orders, each by more than any stated margin, and it's otherwise too close to tell if one is within that margin. Signs are counted likewise. A percentage is null where the mean size is within the margin. Agreement between methods doesn't show that they're right.", "quantities": [{"quantity": "the free-energy barrier at 25 °C, in kJ/mol, as the largest rise from the separate reactants, their complex or an intermediate", "methods_and_checks": ["Each cluster is a free molecule, whose name gives the bond that breaks after a dash, or as atoms 1 and 2 of its SMILES, and one step's rate isn't a film's etch rate. The functionals' values are def2-TZVPD single points by PySCF 2.15.1, in SMD water unless another continuum is named, on B3LYP-D4's structures, which a learned potential proposed, and with B3LYP-D4's vibrations. Any CCSD(T) is Psi4 1.11's DLPNO, with MP2's correction to the basis limit and ωB97M-V's solvation. The separate reactants are the cluster alone, and the etchant with its waters, each at 1 mol/L but for water, which is pure. Every method's barrier is along the path whose top is the lowest found by ωB97M-V, though it may start from a minimum beside that path, and every method's highest free energy is on that same path, which needn't be the lowest by the other methods. These calculations missed their check against measurements. ωB97M-V's barriers are 13 kJ/mol (17%) off on average for molecules in water, and order 49 of 53 clearly different pairs rightly, but its differences are about as far off as the measured ones are large. Against films' etch rates it's 27 kJ/mol (30%) off for Si, Ge and their compounds, and 44 (54%) too low for metals' oxides. It orders only 24 of 35 clear pairs of films rightly, and wrongly makes nitride faster than silica in dilute HF, and Ge slower than Si in H₂O₂.", {"for": ["OH⁻", "H₃O⁺ (hydrolysis)", "water, helped by H₃PO₄"], "about": "Water's own path also runs in such a bath, so a barrier above water's doesn't mean that this etchant slows the step."}, {"for": ["H₃O⁺ (hydrolysis)"], "about": "H₃O⁺ has to stay beside the bond, and one of its own few waters attacks, so its barrier is probably higher than in a bath. "}, {"for": ["HF with H₃O⁺"], "about": "The etchant's parts start together, and the cost of bringing them together from a dilute bath is left out."}], "members": [{"member": "water", "note": "Associative.", "ωB97M-V": 87.4, "PBE0-D3(BJ)": 83.2, "r²SCAN-D4": 76.3, "LC-ωPBE-D3(BJ)": 83.7, "ωB97M-V in C-PCM": 96.4}, {"member": "OH⁻", "note": "Associative.", "ωB97M-V": 43.1, "PBE0-D3(BJ)": 49.8, "r²SCAN-D4": 47.5, "LC-ωPBE-D3(BJ)": 44.7, "ωB97M-V in C-PCM": 45.3}, {"member": "H₃O⁺ (hydrolysis)", "note": "Associative.", "PBE0-D3(BJ)": 80.4, "r²SCAN-D4": 77.0, "LC-ωPBE-D3(BJ)": 79.4, "ωB97M-V in C-PCM": 82.3}, {"member": "HF", "note": "Associative.", "ωB97M-V": 52.4, "PBE0-D3(BJ)": 54.5, "r²SCAN-D4": 47.3, "LC-ωPBE-D3(BJ)": 53.9, "ωB97M-V in C-PCM": 62.2}, {"member": "F⁻", "note": "Associative.", "ωB97M-V": 57.7, "PBE0-D3(BJ)": 61.3, "r²SCAN-D4": 51.0, "LC-ωPBE-D3(BJ)": 66.6, "ωB97M-V in C-PCM": 55.3}, {"member": "HF₂⁻", "note": "Associative.", "ωB97M-V": 54.1, "PBE0-D3(BJ)": 57.2, "r²SCAN-D4": 46.2, "LC-ωPBE-D3(BJ)": 59.1, "ωB97M-V in C-PCM": 56.0}, {"member": "HF with H₃O⁺", "note": "Associative. Its zero leaves out the coming together of HF and H₃O⁺ from a dilute bath, whose free energy is +21 kJ/mol by ωB97M-V at 1 mol/L, from three waters round each.", "ωB97M-V": 53.4, "PBE0-D3(BJ)": 56.5, "r²SCAN-D4": 50.2, "LC-ωPBE-D3(BJ)": 54.6, "ωB97M-V in C-PCM": 63.8}, {"member": "H₃PO₄", "note": "Associative.", "ωB97M-V": 65.9, "PBE0-D3(BJ)": 67.0, "r²SCAN-D4": 66.1, "LC-ωPBE-D3(BJ)": 64.2, "ωB97M-V in C-PCM": 71.5}, {"member": "water, helped by H₃PO₄", "note": "Associative.", "ωB97M-V": 87.7, "PBE0-D3(BJ)": 79.1, "r²SCAN-D4": 74.8, "LC-ωPBE-D3(BJ)": 80.5, "ωB97M-V in C-PCM": 91.8}]}, {"quantity": "the path's highest free energy above the separate reactants at 25 °C, in kJ/mol", "methods_and_checks": ["Each cluster is a free molecule, whose name gives the bond that breaks after a dash, or as atoms 1 and 2 of its SMILES, and one step's rate isn't a film's etch rate. The functionals' values are def2-TZVPD single points by PySCF 2.15.1, in SMD water unless another continuum is named, on B3LYP-D4's structures, which a learned potential proposed, and with B3LYP-D4's vibrations. Any CCSD(T) is Psi4 1.11's DLPNO, with MP2's correction to the basis limit and ωB97M-V's solvation. The separate reactants are the cluster alone, and the etchant with its waters, each at 1 mol/L but for water, which is pure. Every method's barrier is along the path whose top is the lowest found by ωB97M-V, though it may start from a minimum beside that path, and every method's highest free energy is on that same path, which needn't be the lowest by the other methods. These calculations missed their check against measurements. ωB97M-V's barriers are 13 kJ/mol (17%) off on average for molecules in water, and order 49 of 53 clearly different pairs rightly, but its differences are about as far off as the measured ones are large. Against films' etch rates it's 27 kJ/mol (30%) off for Si, Ge and their compounds, and 44 (54%) too low for metals' oxides. It orders only 24 of 35 clear pairs of films rightly, and wrongly makes nitride faster than silica in dilute HF, and Ge slower than Si in H₂O₂.", {"for": ["OH⁻", "H₃O⁺ (hydrolysis)", "water, helped by H₃PO₄"], "about": "Water's own path also runs in such a bath, so a barrier above water's doesn't mean that this etchant slows the step."}, {"for": ["H₃O⁺ (hydrolysis)"], "about": "H₃O⁺ has to stay beside the bond, and one of its own few waters attacks, so its barrier is probably higher than in a bath. "}, {"for": ["HF with H₃O⁺"], "about": "The etchant's parts start together, and the cost of bringing them together from a dilute bath is left out."}], "members": [{"member": "water", "ωB97M-V": 87.4, "PBE0-D3(BJ)": 83.2, "r²SCAN-D4": 76.3, "LC-ωPBE-D3(BJ)": 83.7, "ωB97M-V in C-PCM": 96.4}, {"member": "OH⁻", "ωB97M-V": 31.0, "PBE0-D3(BJ)": 37.0, "r²SCAN-D4": 29.4, "LC-ωPBE-D3(BJ)": 38.2, "ωB97M-V in C-PCM": 32.6}, {"member": "H₃O⁺ (hydrolysis)", "PBE0-D3(BJ)": 80.4, "r²SCAN-D4": 77.0, "LC-ωPBE-D3(BJ)": 79.4, "ωB97M-V in C-PCM": 82.3}, {"member": "HF", "ωB97M-V": 52.4, "PBE0-D3(BJ)": 54.5, "r²SCAN-D4": 47.3, "LC-ωPBE-D3(BJ)": 53.9, "ωB97M-V in C-PCM": 62.2}, {"member": "F⁻", "ωB97M-V": 57.7, "PBE0-D3(BJ)": 61.3, "r²SCAN-D4": 51.0, "LC-ωPBE-D3(BJ)": 66.6, "ωB97M-V in C-PCM": 55.3}, {"member": "HF₂⁻", "ωB97M-V": 54.1, "PBE0-D3(BJ)": 57.2, "r²SCAN-D4": 46.2, "LC-ωPBE-D3(BJ)": 59.1, "ωB97M-V in C-PCM": 56.0}, {"member": "HF with H₃O⁺", "ωB97M-V": 53.4, "PBE0-D3(BJ)": 56.5, "r²SCAN-D4": 50.2, "LC-ωPBE-D3(BJ)": 54.6, "ωB97M-V in C-PCM": 63.8}, {"member": "H₃PO₄", "ωB97M-V": 65.9, "PBE0-D3(BJ)": 67.0, "r²SCAN-D4": 66.1, "LC-ωPBE-D3(BJ)": 64.2, "ωB97M-V in C-PCM": 71.5}, {"member": "water, helped by H₃PO₄", "ωB97M-V": 87.7, "PBE0-D3(BJ)": 79.1, "r²SCAN-D4": 74.8, "LC-ωPBE-D3(BJ)": 80.5, "ωB97M-V in C-PCM": 91.8}]}, {"quantity": "the free energy of the whole reaction with the neutral reagent, between separate molecules with no explicit water at 25 °C, in kJ/mol", "methods_and_checks": ["Each cluster is a free molecule, whose name gives the bond that breaks after a dash, or as atoms 1 and 2 of its SMILES, and one step's rate isn't a film's etch rate. The functionals' values are def2-TZVPD single points by PySCF 2.15.1, in SMD water unless another continuum is named, on B3LYP-D4's structures, which a learned potential proposed, and with B3LYP-D4's vibrations. Any CCSD(T) is Psi4 1.11's DLPNO, with MP2's correction to the basis limit and ωB97M-V's solvation. The separate reactants are the cluster alone, and the etchant with its waters, each at 1 mol/L but for water, which is pure.", "Against eight measured equilibria, ωB97M-V's net reactions are 28 kJ/mol (109%) too favourable for the four in which HF replaces a borate's OH, and 6 (47%) off on average for the rest.", {"for": ["HF"], "about": "Against the NBS tables (Wagman et al., J. Phys. Chem. Ref. Data 11, Suppl. 2, 1982), ωB97M-V in SMD hydrates a lone HF 14 kJ/mol (43%) too weakly, and a water 4 kJ/mol (16%) too strongly, which by itself makes the side with HF too high."}], "members": [{"member": "water", "ωB97M-V": 5.7, "PBE0-D3(BJ)": 6.5, "r²SCAN-D4": 4.7, "LC-ωPBE-D3(BJ)": 8.6, "CCSD(T)": 7.6, "ωB97M-V in C-PCM": 5.8}, {"member": "HF", "ωB97M-V": -29.3, "PBE0-D3(BJ)": -26.8, "r²SCAN-D4": -31.9, "LC-ωPBE-D3(BJ)": -25.0, "CCSD(T)": -27.3, "ωB97M-V in C-PCM": -26.1}, {"member": "H₃PO₄", "ωB97M-V": 8.2, "PBE0-D3(BJ)": 7.7, "r²SCAN-D4": 8.9, "LC-ωPBE-D3(BJ)": 7.0, "CCSD(T)": 10.1, "ωB97M-V in C-PCM": 12.2}], "agreement": {"margin": 4.0, "all methods": {"on_each_member's_sign": {"agree": 3, "disagree": 0}, "on_each_pair's_order": {"agree": 2, "disagree": 0, "too_close_to_tell": 1}}, "PBE0-D3(BJ) against ωB97M-V": {"on_each_member's_sign": {"agree": 3, "disagree": 0}, "on_each_pair's_order": {"agree": 2, "disagree": 0, "too_close_to_tell": 1}, "mean_difference": 0.933, "mean_absolute_difference_as_percent_of_the_mean_size": 8.8, "mean_absolute_difference_in_changes_between_members_as_percent_of_their_mean_size": 8.0}, "r²SCAN-D4 against ωB97M-V": {"on_each_member's_sign": {"agree": 3, "disagree": 0}, "on_each_pair's_order": {"agree": 2, "disagree": 0, "too_close_to_tell": 1}, "mean_difference": -0.967, "mean_absolute_difference_as_percent_of_the_mean_size": 10.0, "mean_absolute_difference_in_changes_between_members_as_percent_of_their_mean_size": 8.8}, "LC-ωPBE-D3(BJ) against ωB97M-V": {"on_each_member's_sign": {"agree": 3, "disagree": 0}, "on_each_pair's_order": {"agree": 2, "disagree": 0, "too_close_to_tell": 1}, "mean_difference": 2.0, "mean_absolute_difference_as_percent_of_the_mean_size": 19.4, "mean_absolute_difference_in_changes_between_members_as_percent_of_their_mean_size": 14.7}, "CCSD(T) against ωB97M-V": {"on_each_member's_sign": {"agree": 3, "disagree": 0}, "on_each_pair's_order": {"agree": 2, "disagree": 0, "too_close_to_tell": 1}, "mean_difference": 1.93, "mean_absolute_difference_as_percent_of_the_mean_size": 13.4, "mean_absolute_difference_in_changes_between_members_as_percent_of_their_mean_size": 0.3}, "ωB97M-V in C-PCM against ωB97M-V": {"on_each_member's_sign": {"agree": 3, "disagree": 0}, "on_each_pair's_order": {"agree": 2, "disagree": 0, "too_close_to_tell": 1}, "mean_difference": 2.43, "mean_absolute_difference_as_percent_of_the_mean_size": 16.9, "mean_absolute_difference_in_changes_between_members_as_percent_of_their_mean_size": 10.4}}}]}